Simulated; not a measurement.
{"formula": "C13H13OP", "space_group": "Pc", "property": "orbital make-up of the electronic states", "method": {"name": "r²SCAN+rVV10, with Löwdin's projections of the states", "program": "our DFT code", "known_error": "In our tests on 61 crystals, our DFT code and VASP agreed within 0.05 eV on a centre and 1 point on a share nine times in ten, but another choice of orbitals often changes a share by 10 to 60% of itself, and typically moves a centre by 0.1 eV, or by 0.3 for an early metal's d and 0.7 for a metal's p."}, "notes": ["Our DFT code projects the states on free atoms' orbitals, made orthogonal by Löwdin's method, and our own script averages over energy, so counts and shares are approximate.", "A shell's centre is the mean energy of the middle 80% of its filled states, over all its element's atoms, and its marks are the means around their 10% and 90% points. Its count includes its share of the bonds, so a formally empty shell has one too.", "What a shell has below the lowest energy that is counted, as in the 2s bands of N, O and F, is left out, so its count can be short.", "Energies are from the valence-band top, and states are counted down to −12 eV. A shell may have gaps between its marks, so its centre is a mean and needn't be a level. Weight in a distant band can pull a mark far out, and the centre too.", "The shares of the highest filled and the lowest empty state are means over any states that are degenerate with them. Those within 0.3 eV can differ, since a flatter band nearby can outweigh that state.", "The rest of the states lies in shells that aren't named, such as most elements' outer s, or in no orbital, as between the atoms.", "The remaining notes are on the crystal's structure and ground state.", "In a crystal of molecules, the gap in r²SCAN+rVV10 was typically 35 to 45% narrower than by G₀W₀ in our tests."], "values": {"filled_shells": {"C 2p": {"electrons_per_atom": 2.9, "centre_eV": -4.15, "lower_mark_eV": -8.8, "upper_mark_eV": -0.6}, "H 1s": {"electrons_per_atom": 0.7, "centre_eV": -5.17, "lower_mark_eV": -9.2, "upper_mark_eV": -2.4}, "P 3p": {"electrons_per_atom": 2.0, "centre_eV": -4.93, "lower_mark_eV": -8.5, "upper_mark_eV": -2.7}, "O 2p": {"electrons_per_atom": 5.0, "centre_eV": -2.14, "lower_mark_eV": -4.9, "upper_mark_eV": -0.8}}, "shares_within_0.3_eV_of_the_valence_band_top_percent": {"C 2p": 88, "O 2p": 6, "H 1s": 3, "P 3p": 2, "the rest": 2}, "shares_within_0.3_eV_of_the_conduction_band_bottom_percent": {"C 2p": 86, "P 3p": 3, "H 1s": 2, "O 2p": 1, "the rest": 8}, "shares_of_the_highest_filled_state_percent": {"C 2p": 89, "O 2p": 6, "H 1s": 3, "P 3p": 1, "the rest": 2}, "shares_of_the_lowest_empty_state_percent": {"C 2p": 83, "H 1s": 3, "P 3p": 3, "O 2p": 1, "the rest": 9}}, "structure": {"cell": {"a": 12.771, "b": 5.603, "c": 7.744, "beta": 108.87}, "sites": [["C", "2a", 0, 0.02, 0], ["C", "2a", 0.0185, 0.4025, 0.8701], ["C", "2a", 0.0638, 0.1846, 0.9437], ["C", "2a", 0.278, 0.2756, 0.6867], ["C", "2a", 0.3302, 0.446, 0.6124], ["C", "2a", 0.335, 0.0709, 0.7664], ["C", "2a", 0.4392, 0.414, 0.6188], ["C", "2a", 0.4441, 0.0386, 0.7725], ["C", "2a", 0.4974, 0.21, 0.7], ["C", "2a", 0.6164, 0.1774, 0.7138], ["C", "2a", 0.8454, 0.2899, 0.9105], ["C", "2a", 0.8908, 0.0709, 0.9834], ["C", "2a", 0.9093, 0.4552, 0.8541], ["H", "2a", 0.035, 0.1497, 0.5565], ["H", "2a", 0.0677, 0.4681, 0.3256], ["H", "2a", 0.1488, 0.1404, 0.9569], ["H", "2a", 0.1934, 0.3046, 0.6833], ["H", "2a", 0.2867, 0.3939, 0.0505], ["H", "2a", 0.2955, 0.0642, 0.3249], ["H", "2a", 0.4793, 0.4516, 0.0609], ["H", "2a", 0.4882, 0.1225, 0.3318], ["H", "2a", 0.6326, 0.2276, 0.5878], ["H", "2a", 0.6435, -0.0069, 0.7493], ["H", "2a", 0.6919, 0.2747, 0.0528], ["H", "2a", 0.8412, 0.0597, 0.5263], ["H", "2a", 0.8737, 0.3739, 0.3004], ["P", "2a", 0.7051, 0.3661, 0.8906], ["O", "2a", 0.6828, 0.3721, 0.3656]], "relaxed_in": "r²SCAN+rVV10", "starting_structure": "a measured one from the Crystallography Open Database"}, "ground_state": {"method": "r²SCAN+rVV10", "program": "our DFT code", "energy_above_hull_meV_per_atom": 141, "magnetic_order": "none"}, "notes_on_the_results": {"notes": ["The remaining notes are on the crystal's structure and ground state.", "Its volume ends 8% smaller than in the measured structure from which it began. The calculation leaves out thermal and zero-point expansion."]}, "run_times": {"this_property": ["Our DFT code, r²SCAN+rVV10 single point with density of states (56 atoms, 60 k-points, 400-point k-mesh for the density of states): 2.5 min on 16 vCPUs (AMD EPYC)."]}}